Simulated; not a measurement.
{"property": "energy of a planar fault", "host": "AlSb", "host_structure": "zinc-blende", "fault": "intrinsic stacking fault on (1 1 1)", "condition": "+3% of normal strain", "series": ["The intrinsic stacking fault on (1 1 1) in zinc-blende AlSb, by normal strain"], "definition": "The energy is the excess over the perfect crystal, for each unit of the fault's area. The strain lies along the normal, with the plane's lattice held. Every functional's energy is at r²SCAN's constant normal stress, and counts the work done against that, which is most of the strain's effect, so their agreement on it says little.", "method": "r²SCAN, with plane waves and PAW, in a periodic cell of 28 atoms with no vacuum, and one fault in its 51 Å. The stacking defines the structure, so none was searched for. The atoms and the cell relaxed along the normal, keeping the threefold symmetry. The plane waves faded out smoothly about a cutoff of 300 eV, with Gaussian smearing of 0.01 eV, and energies are taken to zero width. It was relaxed on 6×6×1 k-points, and its energy is on 11×11×1. The DFT code's search for lower electronic states ran on each final structure, and included magnetic ones. HSE06, PBEsol and LDA repeated it as single points on r²SCAN's structures, at 300, 300 and 300 eV. The structures were scaled by 0.997 for PBEsol and 0.989 for LDA, which brings the pure host to that functional's own volume. HSE06 took the coarser mesh, and its energies add r²SCAN's change from that to the finer one. TASK gave band edges alone. There is no spin–orbit coupling, and no vibration or temperature. Neighbours are listed out to 3.26 Å, or to 1.22 times the nearest one's distance if that is more.", "known_errors": "Against measured intrinsic, I2 and single Shockley faults in 20 semiconductors, the median error was 10% (6 mJ/m²) in r²SCAN, 11% in HSE06, 18% in PBEsol and 29% in LDA. r²SCAN missed by a factor of 1.7 to 4.6 in ZnO, where it was low, and in GaN, InN, BeO, ZnS and ZnSe, where it was high. Other stackings' energies weren't checked. Cells half as long again moved 14 faults' energies by 1.2 mJ/m² (0.5%) on average, and at most by 9 (2.5%). The effect of strain or of carriers hasn't been checked against measurements.", "fault_energy_mJ_per_m2": {"r2SCAN": 20.5, "HSE06": 19.9, "PBEsol": 15.6, "LDA": 16.5}, "agreement": "The methods agree on the sign. They span 4.9, or 27% of their mean size.", "band_edges": {"about": "These are one-electron levels of the repeated cell, with no exciton. Each shift is from the perfect crystal's edge, aligned by the atoms' potentials midway between faults, and a narrowing over the gap means that the bands overlap. r²SCAN looked for the edges at the crystal's valleys and along lines of the plane's zone, and the other functionals took its best k-points, which are in the cell's first two reciprocal vectors. A share is a level's within 4 Å of a fault's middle, where 14% of the atoms lie. A level that the fault binds weakly or repels depends on the faults' spacing, and on the field that their steps of potential leave between them. A shift away from the gap comes from the repetition, and a lone fault has none. Against 12 measured falls of an exciton's energy at stacking faults, HSE06's narrowing had a median error of 23% (0.03 eV). It was within 15% for six of seven faults in 4H-SiC and 78% too large for the (4,1) fault, and 31 to 52% too small in GaN, ZnO and GaAs. Other boundaries' levels weren't checked. Cells half as long again moved five narrowings by 0.02 eV (14%) on average, and more than doubled 3C-SiC's, which is polar.", "HSE06": {"perfect_gap_eV": 1.674, "narrowing_eV": 0.023, "last_filled_level": {"shift_eV": 0.023, "share_near_a_fault": 0.35, "k_in_the_plane": [0.0, 0.0]}, "first_empty_level": {"shift_eV": 0.0, "share_near_a_fault": 0.18, "k_in_the_plane": [0.5, 0.0]}}, "r2SCAN": {"perfect_gap_eV": 1.424, "narrowing_eV": 0.026, "last_filled_level": {"shift_eV": 0.021, "share_near_a_fault": 0.34, "k_in_the_plane": [0.0, 0.0]}, "first_empty_level": {"shift_eV": -0.005, "share_near_a_fault": 0.21, "k_in_the_plane": [0.45, 0.0]}}, "TASK": {"perfect_gap_eV": 2.085, "narrowing_eV": 0.008, "last_filled_level": {"shift_eV": 0.018, "share_near_a_fault": 0.31, "k_in_the_plane": [0.0, 0.0]}, "first_empty_level": {"shift_eV": 0.01, "share_near_a_fault": 0.14, "k_in_the_plane": [0.45, 0.0]}}, "agreement_on_the_narrowing": "A method is within 0.01 of zero, so the sign is unsure. They span 0.018, or 95% of their mean size."}, "rise_in_an_electron's_potential_energy_across_the_fault_towards_the_cation_face_eV": {"r2SCAN": 0.004, "HSE06": 0.006, "PBEsol": 0.005, "LDA": 0.003}, "at_the_fault_r2SCAN": {"energy_for_each_cell_of_the_plane_meV": 21.1, "area_of_that_cell_ang2": 16.53, "on_the_coarser_mesh_mJ_per_m2": 20.6, "expansion_along_the_normal_ang": 0.022, "layers_by_cubic_or_hexagonal_stacking": "cccccchhcccccc", "nearest_inequivalent_atoms": [{"element": "Sb", "height_ang": -4.16, "stacking": "cubic", "neighbours_ang": "3 Al at 2.695, 1 Al at 2.727", "bader_charge_e": -1.8}, {"element": "Al", "height_ang": -3.21, "stacking": "hexagonal", "neighbours_ang": "3 Sb at 2.695, 1 Sb at 2.738", "bader_charge_e": 1.79}, {"element": "Sb", "height_ang": -0.47, "stacking": "hexagonal", "neighbours_ang": "3 Al at 2.695, 1 Al at 2.738", "bader_charge_e": -1.79}, {"element": "Al", "height_ang": 0.48, "stacking": "hexagonal", "neighbours_ang": "3 Sb at 2.695, 1 Sb at 2.737", "bader_charge_e": 1.79}, {"element": "Sb", "height_ang": 3.21, "stacking": "hexagonal", "neighbours_ang": "3 Al at 2.694, 1 Al at 2.737", "bader_charge_e": -1.79}, {"element": "Al", "height_ang": 4.16, "stacking": "cubic", "neighbours_ang": "3 Sb at 2.694, 1 Sb at 2.727", "bader_charge_e": 1.8}]}, "perfect_crystal_r2SCAN": {"space_group": "F-43m (216)", "unstrained_cell_to_which_the_indices_refer": {"a_ang": 6.178, "b_ang": 6.178, "c_ang": 6.178, "alpha": 90.0, "beta": 90.0, "gamma": 90.0}, "bulk_modulus_at_fixed_shape_and_sites_GPa": 56, "unstrained_gap_eV": 1.5, "stress_xx_yy_zz_GPa_tension_positive": [0.7, 0.7, 3.1], "atoms": [{"element": "Sb", "neighbours_ang": "3 Al at 2.694, 1 Al at 2.728", "bader_charge_e": -1.8}, {"element": "Al", "neighbours_ang": "3 Sb at 2.694, 1 Sb at 2.728", "bader_charge_e": 1.8}]}, "structure_r2SCAN": {"space_group": "P3m1 (156)", "cell_ang": [[4.368, 0.0, 0.0], [2.184, 3.783, 0.0], [0.0, 0.0, 51.455]], "atoms_ang": ["Al 0.000 0.000 -0.012", "Sb 0.000 0.000 2.717", "Al 4.368 2.522 3.662", "Sb 4.368 2.522 6.390", "Al 2.184 1.261 7.336", "Sb 2.184 1.261 10.064", "Al 0.000 0.000 11.009", "Sb 0.000 0.000 13.738", "Al 4.368 2.522 14.683", "Sb 4.368 2.522 17.411", "Al 2.184 1.261 18.356", "Sb 2.184 1.261 21.083", "Al 0.000 0.000 22.033", "Sb 0.000 0.000 24.770", "Al 2.184 1.261 25.720", "Sb 2.184 1.261 28.458", "Al 0.000 0.000 29.404", "Sb 0.000 0.000 32.131", "Al 4.368 2.522 33.076", "Sb 4.368 2.522 35.804", "Al 2.184 1.261 36.749", "Sb 2.184 1.261 39.477", "Al 0.000 0.000 40.423", "Sb 0.000 0.000 43.151", "Al 4.368 2.522 44.097", "Sb 4.368 2.522 46.825", "Al 2.184 1.261 47.770", "Sb 2.184 1.261 50.498"]}, "run_times": ["r²SCAN relaxation of the perfect crystal, in the DFT code (2 atoms): 8 s on 8 vCPUs (AMD EPYC).", "r²SCAN relaxation of a fault, with single points of it and of the perfect crystal, in the DFT code (28 atoms): 183 s on 16 vCPUs (AMD EPYC 9755).", "HSE06 single points on r²SCAN's structures, in the DFT code (28 atoms): 462 s on 16 vCPUs (AMD EPYC 9755).", "PBEsol search for the perfect crystal's volume, in the DFT code (2 atoms): 4 s on 8 vCPUs (AMD EPYC).", "PBEsol single points on r²SCAN's structures, in the DFT code (28 atoms): 34 s on 16 vCPUs (AMD EPYC).", "LDA search for the perfect crystal's volume, in the DFT code (2 atoms): 4 s on 8 vCPUs (AMD EPYC).", "LDA single points on r²SCAN's structures, in the DFT code (28 atoms): 64 s on 16 vCPUs (Intel Xeon 6975P-C).", "TASK single points on r²SCAN's structures, in the DFT code (28 atoms): 274 s on 16 vCPUs (Intel Xeon Platinum 8488C)."]}